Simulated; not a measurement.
{"formula": "Pd6AgGe", "space_group": "P4/mmm", "property": "electric field gradients and quadrupole couplings", "method": {"name": "r²SCAN", "program": "our DFT code", "known_error": "In our tests on 74 crystals, 83 quadrupole couplings of various elements lay typically 10% from the measured ones, and within 25% four times in five, though small ones can be far off."}, "notes": ["The gradients are for atoms at rest. Vzz is the tensor's principal value of largest size. A coupling is the size of eQVzz/h, for the isotope's tabulated quadrupole moment Q (Stone, IAEA, INDC(NDS)-0833, 2021). A site's number counts its element's sites in the structure's order."], "caution": "Some of these results are doubtful; see the notes after them.", "values": {"sites": {"Pd1": {"Vzz_1e21_V_per_m2": 2.45, "asymmetry": 0.0, "isotope": "105Pd", "quadrupole_coupling_size_MHz": 39.1, "highest_NQR_line_MHz": 11.7}, "Pd2": {"Vzz_1e21_V_per_m2": -1.95, "asymmetry": 0.0, "isotope": "105Pd", "quadrupole_coupling_size_MHz": 31.2, "highest_NQR_line_MHz": 9.35}, "Pd3": {"Vzz_1e21_V_per_m2": -3.94, "asymmetry": 0.35, "isotope": "105Pd", "quadrupole_coupling_size_MHz": 62.9, "highest_NQR_line_MHz": 18.4}, "Ag": {"Vzz_1e21_V_per_m2": 2.39, "asymmetry": 0.0}, "Ge": {"Vzz_1e21_V_per_m2": -1.92, "asymmetry": 0.0, "Vzz_axis": "along c", "isotope": "73Ge", "quadrupole_coupling_size_MHz": 9.08, "highest_NQR_line_MHz": 1.51}}}, "structure": {"cell": {"a": 4.089, "c": 7.24}, "sites": [["Pd", "1a", 0, 0, 0], ["Pd", "1b", 0, 0, 0.5], ["Pd", "4i", 0, 0.5, 0.2638], ["Ag", "1c", 0.5, 0.5, 0], ["Ge", "1d", 0.5, 0.5, 0.5]], "relaxed_in": "r²SCAN", "starting_structure": "a calculated one from the Alexandria database"}, "ground_state": {"method": "r²SCAN", "program": "our DFT code", "energy_above_hull_meV_per_atom": 73, "magnetic_order": "none"}, "notes_on_the_results": {"notes": ["By Löwdin's projections, Ge's p orbital along the axis of Vzz holds 0.91 electrons, and the two across it 0.87 each on average. These counts move charge from anions to cations, so they compare only between sites with like neighbours, and to about 0.03 electron. In our tests an imbalance of under 0.2 electron followed the gradient poorly.", "The gradient at Pd1, Pd2 and Pd3 is what is left of large parts that cancel. In our repeats of gradients over 0.3 × 10²¹ V/m² that passed our other checks, our DFT code's and VASP's sizes differed by over a quarter at 3 of 36 sites of Pd and 12 of 55 of Pt.", "At Pd1, Pd2, Pd3 and Ag, a coarser mesh of k-points may change the gradient by up to a quarter, or by 0.04 × 10²¹ V/m² where it is small."]}, "run_times": {"this_property": ["Our DFT code, r²SCAN single point with electric field gradients (8 atoms, 3,136 k-points): 14 s on 16 vCPUs (AMD EPYC).", "Our DFT code, r²SCAN single point with electric field gradients (8 atoms, 1,452 k-points): 33 s on 4 vCPUs (AMD EPYC).", "Our DFT code, r²SCAN single point (8 atoms, 720 k-points): 28 s on 4 vCPUs (AMD EPYC).", "Together these used 7.8 vCPU-minutes."]}}